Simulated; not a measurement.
{"formula": "InAsS3", "space_group": "Cmc2_1", "property": "point defect", "of": {"defect": "interstitial As"}, "method": {"name": "r²SCAN+rVV10 supercell at one k-point, searched from several starting structures in PBEsol, corrected for its size, and set against HSE06's band edges", "program": "VASP 6.6.1, with our DFT code for the band edges and the permittivity, and pydefect 0.10.1 for the correction"}, "notes": ["Charges from +3 to −1 were calculated, in a supercell of 50 atoms whose images lie 9.7 Å apart. There, at one mean-value k-point, away from Γ, VASP relaxed 19 defect structures with PBEsol, and then, with r²SCAN+rVV10, the best at each charge that the defect held. A relaxation stops, often at its first step in the second functional, once it is predicted to gain under 4 meV more in the first or 8 meV in the second, and that gain is counted. One that runs out of steps may have up to 50 meV left. The size correction (after Kumagai and Oba) uses a static permittivity of 8 to 96 by axis.", "Each charge's spin was chosen at a k-point that splits degenerate levels, and in PBEsol unless another came close there, so a higher one may be the true one. Only its likeliest places were calculated, so a lower one may have been missed. Only the nearest neighbours are listed, so longer bonds may be left out.", "The remaining notes are on the crystal's structure and ground state.", "The gap in r²SCAN+rVV10 is typically 20 to 30% too narrow, by our tests."], "caution": "Some of these results are doubtful; see the notes after them.", "structure": {"cell": {"a": 3.692, "b": 18.704, "c": 6.313}, "sites": [["In", "4a", 0, 0.164, 0], ["As", "4a", 0, 0.3546, 0.001], ["S", "4a", 0, 0.0803, 0.3419], ["S", "4a", 0, 0.2505, 0.6501], ["S", "4a", 0, 0.4137, 0.3225]], "relaxed_in": "r²SCAN+rVV10", "starting_structure": "a calculated one from the Alexandria database"}, "values": {"host_band_gap_eV": 1.5, "stable_charges": [3, 1, -1], "further_charges_may_be_stable": true, "transition_levels": [{"charges": "+3/+1", "above_valence_band_eV": 0.77, "below_conduction_band_eV": 0.73}, {"charges": "+1/-1", "above_valence_band_eV": 1.03, "below_conduction_band_eV": 0.47}], "formation_energy_with_fermi_level_at_valence_band_top_eV": {"+3": -0.87, "+2": 0.22, "+1": 0.66, "0": 1.81, "-1": 2.72}, "formation_energy_with_fermi_level_in_mid_gap_eV": 1.37, "growth_for_these_energies": {"favours_the_defect": "most", "chemical_potentials_from_elements_at_0_K_eV": {"As": -0.12}, "in_equilibrium_with": ["the phases into which the crystal would decompose, in its place", "solid As₂S₃ from the Materials Project", "solid As₄S₄ from the Materials Project"]}, "opposite_growth": {"chemical_potentials_from_elements_at_0_K_eV": {"As": -0.43}, "in_equilibrium_with": ["the phases into which the crystal would decompose, in its place", "elemental S", "solid As₂S₃ from the Materials Project"], "adds_to_formation_energy_eV": 0.31}, "capture_of_a_carrier": {"charge_before": -1, "captures": "hole", "zero_phonon_line_eV": 0.91, "relaxation_energy_eV": 0.61, "mean_phonon_energy_meV": null, "huang_rhys_factor": null, "classical_barrier_to_nonradiative_capture_eV": null, "emission_peak_if_radiative_eV": null, "emission_width_at_300_K_eV": null}}, "ground_state": {"method": "r²SCAN+rVV10", "program": "our DFT code", "energy_above_hull_meV_per_atom": 40, "magnetic_order": "none"}, "notes_on_the_results": {"notes": ["Aligned by the mean electrostatic potential, HSE06's valence-band top lies 0.21 eV below r²SCAN+rVV10's, and its conduction-band bottom 0.17 eV above r²SCAN+rVV10's, whose gap is 1.12 eV with the supercell's settings. Unless it is said below, a deep level stays put while those edges move, so its depth changes by that edge's shift.", "The level (+3/+1) takes more than one electron at once (negative U), and there the charge +2 lies 0.33 eV higher. The level (+1/−1) takes more than one electron at once (negative U), and there the charge 0 lies 0.12 eV higher.", "At a charge of +3, it has 4 S at 2.31 to 2.73 Å. At a charge of +1, it has 2 S at 2.23 to 2.33 Å and 1 As at 2.49 Å, and one S atom has moved 1.0 Å away from it. At a charge of −1, it has 1 S at 2.21 Å, 1 As at 2.50 Å and 1 In at 2.67 Å, and one S atom has moved 1.5 Å away from it.", "These energies put the crystal 40 meV per atom above its competing phases of other formulas, so it is taken as level with them, which narrows the chemical potentials' range or fixes them. From its element at 0 K, whatever else that would form, it costs 0.12 eV less.", "At a charge of −1 the defect can capture a hole from the valence-band top, which frees 0.91 eV. The atoms then rearrange, by 19.6 amu^½ Å in mass-weighted distance, and give 0.61 eV to phonons, so the emission peaks at 0.30 eV. Of that relaxation, 0.11 eV is the correction for the cell's size, mostly for the ions' polarisation beyond it. The motion and its forces are only those within the cell. An atom moves by 1.5 Å or more, so that distance is too long if a like site lies nearer. By the forces that set off that motion, the phonons' mean energy is 13 meV, and so the Huang–Rhys factor is 47. That makes the band 0.21 eV wide at half its height in the cold, and 0.42 eV at 300 K. The two states' parabolas cross 0.04 eV up, which is the classical barrier to capture without light. Any error in HSE06's gap passes into these energies. This capture is at the level (0/−1), 0.91 eV above the valence-band top and 0.59 eV below the conduction-band bottom. That isn't among the levels above, since the state at a charge of 0 misses being stable by 0.12 eV where it comes nearest. In that state, with one unpaired electron and 46% of the atoms' spin on one As, it has 1 S at 2.22 Å and 1 As at 2.42 Å, and one S atom has moved 1.1 Å away from it. One pair of parabolas doesn't describe so long a move, so the phonons' energy, the Huang–Rhys factor and the barrier can't be trusted. By these energies so much of what the capture frees goes to phonons that it would hardly give light, so its peak and width are only for information. In our tests in GaN, this method's emission peaks were 0.15 to 0.9 eV too low.", "The search stops at a charge of +3, though the defect has more electrons to lose. So a level may be missing, and the formation energy too high where the Fermi level is low.", "With the Fermi level less than 0.29 eV above the valence-band top its energy is below zero, so it would form until it had pushed the Fermi level back."], "on_the_method": {"known_error": "This sort of defect wasn't checked systematically, but donors' levels deeper than 0.1 eV were 0.4 eV from measured ones on average, and anion vacancies' 0.6 eV; formation energies were 0.5 eV off for Schottky and Frenkel pairs, nearly all in halides, and a like calculation of neutral oxygen vacancies was 0.8 eV off."}}, "run_times": {"this_property": ["Our DFT code, r²SCAN single point, 2 runs (10 atoms): 10 s (40 k-points) and 15 s (200 k-points) on 4 vCPUs (AMD EPYC).", "Our DFT code, r²SCAN single point with band energies, 3 runs (10 atoms, 40 k-points): from 10 s (bands at 8 k-points) to 21 s (bands at 63 k-points) on 4 vCPUs (AMD EPYC), summing to 45 s.", "Our DFT code, HSE06 single point with band energies (10 atoms, 100 k-points, bands at 2 k-points): 2.2 min on 16 vCPUs (Intel Xeon).", "Our DFT code, r²SCAN single point with band energies (10 atoms, 135 k-points, bands at 4 k-points): 17 s on 4 vCPUs (Intel Xeon).", "Our DFT code, r²SCAN DFPT Γ-point phonons, permittivity and Born charges with their ground state (10 atoms, 60 k-points, 240-point k-mesh for the density and further k-points of its own for the field's response): 67 s on 16 vCPUs (Intel Xeon).", "pydefect, finite-size charge corrections, 22 runs: 2 to 4 s each on 4 vCPUs, summing to 63 s.", "Its runs, timed or not, include those on the perfect crystal, and any on an element, but not those behind its hull of competing phases."]}}